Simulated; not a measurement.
{"formula": "AgCl", "space_group": "Fm-3m", "property": "the volume at which its energy is least, and the bulk modulus", "method": {"name": "AFQMC on the volume, starting from the crystal as relaxed in r²SCAN", "program": "Our DFT code; VASP 6.6.1", "by_quantity": ["bulk modulus: AFQMC, under hydrostatic pressure; in a supercell of 8 atoms, carried to the infinite crystal by the RPA", "volume: AFQMC; in a supercell of 8 atoms, carried to the infinite crystal by the RPA"], "in_general": "Auxiliary-field quantum Monte Carlo (AFQMC), without a constraint, in a supercell of up to 168 electrons, carried to the infinite crystal by Hartree–Fock and the random-phase approximation (RPA). It takes three volumes, without vibrations. For twelve simple crystals its volumes lay 0.9% above the measurements in Goldzak et al. (2022) on average, and r²SCAN's 1.2%. Its bulk moduli missed by 2% (at most 8%), and r²SCAN's by 3%. Our DFT code does the random walk, with harder atomic datasets than a ground state's, at their own cutoff. VASP gives Hartree–Fock and the RPA. Our own scripts choose the supercells, extrapolate in the basis and the k-mesh, and add the parts.", "caveats": ["Our DFT code calculated the energy by auxiliary-field quantum Monte Carlo (AFQMC) at 19.29, 21.32 and 23.56 Å³ per atom, in a supercell of 8 atoms at one k-point, with a basis made from PBEsol's orbitals. VASP carried it to the infinite crystal by the random-phase approximation (RPA) on Hartree–Fock orbitals.", "The errors are judged from the walk's noise, and from our tests on other crystals against measurements and in larger supercells."]}, "notes": ["Our DFT code calculated the energy by auxiliary-field quantum Monte Carlo (AFQMC) at 19.29, 21.32 and 23.56 Å³ per atom, in a supercell of 8 atoms at one k-point, with a basis made from PBEsol's orbitals. VASP carried it to the infinite crystal by the random-phase approximation (RPA) on Hartree–Fock orbitals.", "The errors are judged from the walk's noise, and from our tests on other crystals against measurements and in larger supercells. The curve's shape is r²SCAN's: the volume takes only its slope from AFQMC, and the bulk modulus its curvature too."], "values": {"volume_by_AFQMC_in_Å³_per_atom": 21.27, "correction_by_AFQMC_to_the_volume_in_%": -0.2, "bulk_modulus_by_AFQMC_in_GPa": 54}, "structure": {"cell": {"a": 5.545}, "sites": [["Ag", "4a", 0, 0, 0], ["Cl", "4b", 0.5, 0.5, 0.5]], "relaxed_in": "r²SCAN", "starting_structure": "a measured one from the Crystallography Open Database"}, "notes_on_the_results": {"notes": ["Volume by AFQMC: 21.27 ± 0.44 Å³ per atom, with the atoms at rest, which is 0.2% smaller than r²SCAN's 21.32. That makes a = 5.541 ± 0.038 Å. The difference is no more than the error, so it doesn't settle which volume is the larger.", "Bulk modulus by AFQMC: 54 ± 6 GPa, at that volume. On the same path r²SCAN gives 50 GPa, at its own volume.", "From the smallest volume to the largest, AFQMC's energy changes by −4 meV per atom, and r²SCAN's by −7. Of AFQMC's, Hartree–Fock gives −271, the RPA's correlation 232 and the walk 35.", "Found in the same way, and set against r²SCAN's, the volume with Hartree–Fock alone is far over 5% larger, and with the RPA on Hartree–Fock orbitals it is about 3% larger."], "on_the_method": {"uncertainty_of_the_calculation": {"bulk modulus": "6.0 GPa", "volume": "0.44 Å³ per atom"}}}, "run_times": {"this_calculation": ["Our DFT code, PBEsol ground state (2 atoms, 80 k-points): 3 s on 4 vCPUs (Intel Xeon).", "Our DFT code, r²SCAN relaxation in a fixed cell, 3 runs (2 atoms, 1,024 k-points, 1 step): 2 to 8 s each on 4 vCPUs (Intel Xeon), summing to 16 s.", "Our DFT code, free-projection AFQMC energy with its PBEsol orbitals, 3 runs (8 atoms, 1 k-point, 72 correlated electrons, 234 orbitals): from 10 min to 31 min (both of those: statistical error of 0.8 meV per atom) on 32 vCPUs (Intel Xeon), summing to 54 min."]}}